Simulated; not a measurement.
{"formula": "TlNbO(P2O7)", "space_group": "P2_1/c", "property": "orbital make-up of the electronic states", "method": {"name": "r²SCAN, with Löwdin's projections of the states", "program": "our DFT code", "known_error": "In our tests on 61 crystals, our DFT code and VASP agreed within 0.05 eV on a centre and 1 point on a share nine times in ten, but another choice of orbitals often changes a share by 10 to 60% of itself, and typically moves a centre by 0.1 eV, or by 0.3 for an early metal's d and 0.7 for a metal's p."}, "notes": ["Our DFT code projects the states on free atoms' orbitals, made orthogonal by Löwdin's method, and our own script averages over energy, so counts and shares are approximate.", "A shell's centre is the mean energy of the middle 80% of its filled states, over all its element's atoms, and its marks are the means around their 10% and 90% points. Its count includes its share of the bonds, so a formally empty shell has one too.", "What a shell has below the lowest energy that is counted, as in the 2s bands of N, O and F, is left out, so its count can be short.", "Energies are from the valence-band top, and states are counted down to −12 eV, or −17 for Tl 6s. A shell may have gaps between its marks, so its centre is a mean and needn't be a level. Weight in a distant band can pull a mark far out, and the centre too.", "The shares of the highest filled and the lowest empty state are means over any states that are degenerate with them. Those within 0.3 eV can differ, since a flatter band nearby can outweigh that state.", "The rest of the states lies in shells that aren't named, such as most elements' outer s, or in no orbital, as between the atoms. Most metals' empty p shells aren't projected on, so their neighbours' counts and shares take in part of that weight.", "These states are calculated without spin–orbit coupling, which would split Tl 6p.", "The remaining notes are on the crystal's structure and ground state.", "In a wide-gap oxide of Ti, V, Nb, Ta, Mo or W, the gap in r²SCAN is typically 0 to 15% below the measured edge of absorption, by our tests."], "caution": "The crystal's structure or ground state is in some doubt; see the notes after the results.", "structure": {"cell": {"a": 5.081, "b": 12.828, "c": 12.047, "beta": 111.08}, "sites": [["Tl", "4e", 0.2454, 0.1147, 0.0221], ["Nb", "4e", 0.4061, 0.0736, 0.7029], ["P", "4e", 0.0797, 0.7516, 0.7915], ["P", "4e", 0.191, 0.0865, 0.3867], ["O", "4e", 0.0632, 0.5157, 0.134], ["O", "4e", 0.0759, 0.2002, 0.3401], ["O", "4e", 0.1589, 0.2017, 0.6762], ["O", "4e", 0.2351, 0.6663, 0.3761], ["O", "4e", 0.2557, 0.6651, 0.7649], ["O", "4e", 0.3558, 0.0504, 0.3092], ["O", "4e", 0.3653, 0.1011, 0.5152], ["O", "4e", 0.4551, 0.0541, 0.8517]], "relaxed_in": "r²SCAN", "starting_structure": "a calculated one from the Materials Project"}, "values": {"filled_shells": {"Tl 6s": {"electrons_per_atom": 1.9, "centre_eV": -1.91, "lower_mark_eV": -4.7, "upper_mark_eV": -0.1}, "Tl 6p": {"electrons_per_atom": 0.5, "centre_eV": -2.8, "lower_mark_eV": -5.5, "upper_mark_eV": -0.6}, "Nb 4d": {"electrons_per_atom": 2.6, "centre_eV": -4.16, "lower_mark_eV": -7.6, "upper_mark_eV": -1.8}, "P 3p": {"electrons_per_atom": 1.1, "centre_eV": -5.74, "lower_mark_eV": -9.2, "upper_mark_eV": -2.4}, "O 2p": {"electrons_per_atom": 4.9, "centre_eV": -3.19, "lower_mark_eV": -7.0, "upper_mark_eV": -1.0}}, "shares_within_0.3_eV_of_the_valence_band_top_percent": {"O 2p": 48, "Tl 6s": 44, "Nb 4d": 3, "Tl 6p": 2, "P 3p": 1, "the rest": 3}, "shares_within_0.3_eV_of_the_conduction_band_bottom_percent": {"Nb 4d": 73, "O 2p": 18, "P 3p": 3, "Tl 6p": 1, "the rest": 5}, "shares_of_the_highest_filled_state_percent": {"O 2p": 48, "Tl 6s": 45, "Nb 4d": 2, "P 3p": 1, "Tl 6p": 1, "the rest": 4}, "shares_of_the_lowest_empty_state_percent": {"Nb 4d": 75, "O 2p": 15, "P 3p": 5, "Tl 6p": 1, "the rest": 6}}, "ground_state": {"method": "r²SCAN", "program": "our DFT code", "energy_above_hull_meV_per_atom": 5, "magnetic_order": "none"}, "notes_on_the_results": {"notes": ["The remaining notes are on the crystal's structure and ground state.", "The crystal lies 5 meV per atom above another structure of this formula, one from OQMD in space group C2/m."]}, "run_times": {"this_property": ["Our DFT code, r²SCAN single point with density of states (48 atoms, 45 k-points, 275-point k-mesh for the density of states): 2.5 min on 16 vCPUs (AMD EPYC)."]}}